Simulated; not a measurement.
{"formula": "In2SeS2", "space_group": "I4_1md", "property": "Seebeck coefficient against doping and temperature", "of": {"carriers": "holes"}, "method": {"name": "Boltzmann equation at a constant relaxation time, on HSE06's bands with spin–orbit coupling, as our own script fitted them to its levels and r²SCAN's", "program": "The DFT code and BoltzTraP2 26.3.1"}, "notes": ["BoltzTraP2 interpolated the bands from 52 k-points that symmetry leaves distinct, and misses further points near the edges by about 2 meV.", "Each mass is that of one parabolic band with as many holes and the same conductivity or Seebeck coefficient.", "The values without an axis are for grains of all orientations side by side.", "While one sign of carrier conducts, the coefficient depends on how the relaxation time changes with energy, and not on its length. The second set of values has scattering in proportion to the density of states, which in doped crystals missed measurements by more, nearly always falling short, and sometimes had the wrong sign.", "Doping only moves the Fermi level in the static crystal's bands, which is crude at 10²¹ per cm³. Phonon drag and polarons are left out, and whether the crystal can be so doped or so heated isn't calculated.", "The remaining notes are on the crystal's structure and ground state.", "The gap in r²SCAN+rVV10 is typically 20 to 30% too narrow, by our tests."], "caution": "Some of these results are doubtful; see the notes after them.", "values": {"net_doping_per_cm3": [1e+18, 1e+19, 1e+20, 1e+21], "seebeck_coefficient_microvolt_per_K": {"300 K": [566, 372, 209, 109], "600 K": [726, 529, 335, 162], "900 K": [782, 584, 386, 196]}, "seebeck_coefficient_with_scattering_by_density_of_states_microvolt_per_K": {"300 K": [446, 251, 77, -8], "600 K": [598, 400, 207, 56], "900 K": [682, 484, 289, 118]}, "seebeck_coefficient_by_axis_microvolt_per_K": {"a": {"300 K": [551, 357, 194, 110], "600 K": [726, 528, 336, 170], "900 K": [788, 590, 393, 205]}, "c": {"300 K": [618, 423, 248, 106], "600 K": [729, 531, 334, 143], "900 K": [765, 567, 368, 170]}}, "conductivity_over_relaxation_time_1e18_per_ohm_m_s": {"300 K": [0.013, 0.12, 1.0, 5.9], "600 K": [0.0058, 0.058, 0.56, 4.4], "900 K": [0.004, 0.04, 0.4, 3.5]}, "conductivity_over_relaxation_time_by_axis_1e18_per_ohm_m_s": {"a": {"300 K": [0.014, 0.14, 1.1, 5.8], "600 K": [0.0062, 0.062, 0.59, 4.6], "900 K": [0.0044, 0.044, 0.43, 3.8]}, "c": {"300 K": [0.0087, 0.086, 0.81, 6.2], "600 K": [0.0051, 0.05, 0.49, 4.0], "900 K": [0.0034, 0.034, 0.33, 2.8]}}, "fermi_level_below_the_valence_band_top_eV": {"300 K": [-0.1, -0.04, 0.02, 0.11], "600 K": [-0.3, -0.18, -0.06, 0.07], "900 K": [-0.53, -0.35, -0.17, 0.02]}, "conductivity_mass_in_electron_masses": {"300 K": [2.2, 2.3, 2.8, 4.7], "600 K": [4.8, 4.9, 5.0, 6.4], "900 K": [7.0, 7.0, 7.1, 8.2]}, "seebeck_mass_in_electron_masses": {"300 K": [1.8, 1.8, 2.2, 4.0], "600 K": [3.0, 3.0, 3.1, 3.4], "900 K": [3.1, 3.1, 3.1, 3.1]}, "highest_power_factor_over_relaxation_time_1e10_W_per_m_K2_s": {"300 K": 7.1, "600 K": 12, "900 K": 13}, "doping_at_that_power_factor_per_cm3": {"300 K": 8e+20, "600 K": 9e+20, "900 K": 1e+21}, "seebeck_coefficient_at_that_power_factor_microvolt_per_K": {"300 K": 119, "600 K": 173, "900 K": 196}, "gap_of_these_bands_eV": 2.64}, "structure": {"cell": {"a": 7.324, "c": 11.245}, "sites": [["In", "8b", 0, 0.234, 0], ["Se", "4a", 0, 0, 0.6066], ["S", "8b", 0, 0.2499, 0.2194]], "relaxed_in": "r²SCAN+rVV10", "starting_structure": "a calculated one, made by putting other elements into a structure from the Materials Project or the Crystallography Open Database and relaxing it with the learned potential PET-OMat"}, "ground_state": {"method": "r²SCAN+rVV10", "program": "dft", "energy_above_hull_meV_per_atom": 70, "magnetic_order": "none"}, "notes_on_the_results": {"notes": ["The bands are r²SCAN's, corrected by a fit to HSE06's own levels at 35 k-points. Near the edges the fit misses a point that is left out of it by about 3 meV, on average.", "The bands have a gap of 2.64 eV, against a gap of 2.11 eV in r²SCAN with spin–orbit coupling.", "Within 0.3 eV of their top, the valence bands have maxima at Γ (one valley), at Γ (one valley, 0.10 eV lower), at the zone-boundary point k = (0.5, 0.5, 0.5) (2 valleys, with one spin, 0.26 eV lower) and at the zone-boundary point k = (0.5, 0.5, 0) (2 valleys, with one spin, 0.27 eV lower). Here k is in the reciprocal axes of the conventional cell. Valleys with a barrier of under 15 meV between them count as one. Where the coupling parts the spins, a valley that is named for a point may lie beside it.", "The highest power factor is sought among the dopings of 10¹⁷ to 10²¹ per cm³ that give the coefficient the carriers' own sign, and leave the Fermi level within 0.5 eV of the gap. At 900 K it is still rising at one of those limits."], "on_the_method": {"known_error": "In our only tests with gaps over 1 eV in r²SCAN, on three oxides and TiCoSb, whose gaps reach 2.2 eV, it fell short of all 14 measured coefficients, typically by a third."}}, "run_times": {"this_property": ["r²SCAN single point, 2 runs (10 atoms): 10 s (32 k-points) and 17 s (5×5×5 k-mesh) on 4 vCPUs (AMD EPYC).", "r²SCAN single point with band energies, 2 runs (10 atoms, 32 k-points): 10 s (bands at 3 k-points) and 19 s (bands at 42 k-points) on 4 vCPUs (AMD EPYC).", "r²SCAN+SOC single point with band energies, 3 runs (10 atoms, 32 k-points): from 17 s (bands at 19 k-points) to 33 s (bands at 48 k-points) on 16 vCPUs (AMD EPYC), summing to 68 s.", "r²SCAN+SOC single point with band energies (10 atoms, 32 k-points, bands at 5 k-points): 30 s on 4 vCPUs (AMD EPYC).", "Gaussian-process model of a hybrid's correction to the bands, 3 runs: 1 to 2 s each on 4 vCPUs (Intel Xeon), summing to 4 s.", "HSE06+SOC single point with band energies, 2 runs (10 atoms, 16 k-points, light settings): 4.0 min (bands at 12 k-points) and 6.6 min (bands at 18 k-points) on 16 vCPUs (AMD EPYC).", "BoltzTraP2, band interpolation and Boltzmann transport (10 atoms, 16 bands, 52 irreducible k-points): 5 s on 4 vCPUs (Intel Xeon).", "BoltzTraP2, band interpolation and search for valleys (10 atoms, 16 bands, 52 irreducible k-points): 2 s on 4 vCPUs (Intel Xeon).", "Together these used 3.3 vCPU-hours."]}}